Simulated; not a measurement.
{"formula": "PdS2", "space_group": "Pnnm", "property": "relaxed structure and formation energy", "method": {"name": "r²SCAN", "program": "dft", "known_error": "On compounds other than oxides and halides in our tests, it missed measured formation enthalpies by 0.06 eV per atom and volumes by 1.6% on average. Its competing phases and elements may have used any of our builds. Put on one zero, their energies agreed within 0.13 meV per atom in nine of ten, but about one magnetic run in fifty ended in another state."}, "notes": ["A learned potential took the relaxation's first steps, and DFT finished it. No distortion of lower symmetry was looked for, except any that an order of spins or orbitals brings, so the crystal may be unstable against one.", "The hull is built from a list of measured and predicted phases of these elements, in the same method. Most of those were relaxed by a learned potential and then loosely by DFT, which in a few left the potential's cell as it was.", "In our tests the cohesive energies of 22 transition metals missed by 0.4 eV per atom on average, and a compound carries its elements' errors in proportion.", "The states at the Fermi level are averaged over about 0.1 eV."], "structure": {"cell": {"a": 4.827, "b": 5.752, "c": 3.841}, "sites": [["Pd", "2a", 0, 0, 0], ["S", "4g", 0.1715, 0.3977, 0]], "relaxed_in": "r²SCAN", "before_relaxation": {"source": "a calculated one from the Open Quantum Materials Database", "space_group": "Pnnm", "cell": {"a": 4.825, "b": 5.788, "c": 3.869}, "sites": [["Pd", "2a", 0, 0, 0], ["S", "4g", 0.1727, 0.3981, 0]]}}, "values": {"formation_energy_eV_per_atom": -0.257, "energy_above_hull_meV_per_atom": 87, "cohesive_energy_eV_per_atom": 3.59, "band_gap_eV": 0.0, "states_at_fermi_level_per_eV_per_atom": 0.48, "unenhanced_sommerfeld_coefficient_mJ_per_K2_per_mol_of_atoms": 1.13, "density_g_per_cm3": 5.31, "volume_Å3_per_atom": 17.78, "magnetic_order": "none", "dimensions_of_bonding": 3, "is_polar": false, "nearest_neighbours_Å": {"S–S": 2.03, "Pd–S": 2.43}, "neighbours": {"Pd": "6 S (2 at 2.43 and 4 at 2.56 Å) [PdS₆ octahedron, angles 83 to 97°]", "S": "1 S at 2.03 Å and 3 Pd (1 at 2.43 and 2 at 2.56 Å)"}, "shortest_distances_of_other_pairs_Å": {"Pd–Pd": 3.84}, "lowest_mixture_of_other_formulas": [{"formula": "PdS", "space_group": "P4_2/m", "share_of_atoms": 0.667, "formation_energy_eV_per_atom": -0.467, "structure_is_from": "the Materials Project"}, {"formula": "S", "share_of_atoms": 0.333}], "energy_above_that_mixture_meV_per_atom": 54}, "measured": ["Measured on PdS2 (Pbca): band gap 0.7 eV.", "Measured on PdS2 (Pbca): density 4.91 g/cm³.", "Measured on PdS2 (Pbca): density 4.75 g/cm³.", "Measured on PdS2 (orthorhombic, Pbca): density 4.71 g/cm³.", "Measured on PdS2 (Pbca): formation enthalpy -19.4 kcal/mol (298 K).", "Measured on PdS2 (Pbca): formation enthalpy -81.2 kJ/mol (298 K).", "Measured on PdS2 (Pbca): formation enthalpy -81 kJ/mol (298 K, thermochemical tables).", "Measured on PdS2 (Pbca): volume 18.99 Å³/atom (diffraction)."], "notes_on_the_results": {"notes": ["Through its 6 S, Pd shares edges with 2 Pd, and corners with 8 Pd (Pd–S–Pd 115°).", "The formation energy is relative to fcc Pd (ferromagnetic in r²SCAN, unlike the real metal; the moments lower that metal by about 10 meV per Pd atom) and orthorhombic S₈.", "The crystal lies 87 meV per atom above another structure of this formula, a measured one (COD 2310589) in space group Pbca. That structure has a formation energy of −0.344 eV per atom and 20.1 Å³ per atom, and is listed with 12 atoms in its primitive cell. On its own mesh of k-points, that structure's gap is 0.4 eV in r²SCAN (a full calculation, which looks between those k-points, may find it up to 1 eV narrower, or closed).", "No lower state came from starting with parallel or opposed spins."]}, "run_times": {"relaxation_and_ground_state": ["The learned potential PET-MAD, first guess at the structure, which DFT may not use (6 atoms): 16 s on 4 vCPUs (AMD EPYC).", "r²SCAN single point, 12 runs: from 8 s (6 atoms, 80 k-points, spin-polarised) to 31 s (12 atoms, 189 k-points, spin-polarised, light settings) on 4 vCPUs (Intel Xeon), summing to 3.0 min.", "r²SCAN single point, 2 runs (12 atoms, 150 k-points, spin-polarised, light settings): 7 to 9 s each on 16 vCPUs (AMD EPYC).", "r²SCAN relaxation (6 atoms, 350 k-points, 5 steps): 17 s on 4 vCPUs (Intel Xeon).", "r²SCAN single point with band energies (6 atoms, 420 k-points, bands at 330 k-points): 5 s on 16 vCPUs (AMD EPYC).", "Together these used 20 vCPU-minutes."]}}